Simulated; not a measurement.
{"formula": "Sr2SmSbO6", "space_group": "P2_1/c", "property": "point defect", "of": {"defect": "Si on Sb's site"}, "method": {"name": "r²SCAN supercell at one k-point, searched from several starting structures in PBEsol, relaxed in VASP, given its energies by single points in our DFT code, corrected for its size, and set against HSE06's band edges", "program": "VASP 6.6.1 for the supercells' structures, with our DFT code for their energies, our DFT code for the band edges and the permittivity, and pydefect 0.10.1 for the correction", "known_error": "Twenty-four acceptors' levels were 0.26 eV from measured ones on average, and mostly too deep, and localised holes were up to 0.8 eV too deep; formation energies were 0.5 eV off for Schottky and Frenkel pairs, nearly all in halides, and a like calculation of neutral oxygen vacancies was 0.8 eV off. All those tests but the oxygen vacancies' had VASP's energies for the supercells, and not our DFT code's. The cells weren't relaxed again in our DFT code, which would usually change the energies only slightly. A capture's relaxation and emission peak are more sensitive to that."}, "notes": ["Charges from +3 to −1 were calculated, in a supercell of 80 atoms whose images lie 11.7 Å apart. There, at one mean-value k-point, away from Γ, VASP relaxed 18 defect structures with PBEsol, and then, with r²SCAN, the best at each charge that the defect held. A relaxation stops, often at its first step in the second functional, once it is predicted to gain under 4 meV more in the first or 8 meV in the second, and that gain is counted. One that runs out of steps may have up to 50 meV left. The size correction (after Kumagai and Oba) uses a static permittivity of 15.8 to 18.6 by axis.", "Each charge's spin was chosen at a k-point that splits degenerate levels, and in PBEsol unless another came close there, so a higher one may be the true one. This Si has no valence electron left to give once the defect's charge is −1, so at +3 the further holes are on the host's atoms. Only the nearest neighbours are listed, so longer bonds may be left out. HSE06 often makes so wide a gap too narrow, by a few tenths of an eV or, in the widest, by over 2 eV, so levels may lie further from one edge or both than is given, and one just inside the true gap may be missed. The edges' error also passes into the formation energies of charged states, and of those with a shallow or localised carrier.", "The remaining notes are on the crystal's structure and ground state.", "Sm is calculated as trivalent, with its 4f electrons held in the core, so their moment and levels are left out. Its PAW file is pslibrary's, regenerated with an added f projector that was set by agreement with VASP.", "Sm's empty 4f level may really lie below the conduction band, and narrow the gap.", "The gap in r²SCAN is usually too narrow, unless a real 4f level lies inside it.", "The ground state's values with spin–orbit coupling are our DFT code's without it, plus the changes that VASP finds in r²SCAN, since our DFT code can't add it with our PAW files that hold 4f electrons in the core."], "caution": "Some of these results are doubtful; see the notes after them.", "values": {"host_band_gap_eV": 5.63, "stable_charges": [0, -1], "further_charges_may_be_stable": true, "transition_levels": [{"charges": "0/-1", "above_valence_band_eV": 1.63, "below_conduction_band_eV": 4.0, "kind": "hole localised at the defect"}], "formation_energy_with_fermi_level_at_valence_band_top_eV": {"0": 3.41, "-1": 5.04}, "formation_energy_with_fermi_level_in_mid_gap_eV": 2.23, "growth_for_these_energies": {"favours_the_defect": "most", "chemical_potentials_from_elements_at_0_K_eV": {"Si": -8.28, "Sb": -4.21}, "in_equilibrium_with": ["O₂ gas at 1000 K and 1 bar", "solid Sm₂O₃ from the Materials Project", "solid Sr₂SiO₄ from the Materials Project"]}, "unpaired_electrons": {"0": 1, "-1": 0}, "capture_of_a_carrier": {"charge_before": 0, "captures": "electron", "zero_phonon_line_eV": 4.0, "relaxation_energy_eV": 1.26, "mean_phonon_energy_meV": 61, "huang_rhys_factor": 20.6, "classical_barrier_to_nonradiative_capture_eV": 1.49, "emission_peak_if_radiative_eV": 2.74, "emission_width_at_300_K_eV": 0.72}}, "structure": {"cell": {"a": 5.859, "b": 5.948, "c": 10.159, "beta": 124.89}, "sites": [["Sr", "4e", 0.2602, 0.0388, 0.7503], ["Sm", "2a", 0, 0, 0], ["Sb", "2d", 0.5, 0, 0.5], ["O", "4e", 0.1845, 0.0268, 0.2691], ["O", "4e", 0.2714, 0.6933, 0.0429], ["O", "4e", 0.3582, 0.2276, 0.0473]], "relaxed_in": "r²SCAN", "starting_structure": "a calculated one from the Materials Project"}, "ground_state": {"method": "r²SCAN", "program": "our DFT code", "energy_above_hull_meV_per_atom": 0, "magnetic_order_without_4f_moments": "none"}, "notes_on_the_results": {"notes": ["Aligned by the mean electrostatic potential, HSE06's valence-band top lies 0.80 eV below r²SCAN's, and its conduction-band bottom 0.21 eV above r²SCAN's, whose gap is 4.61 eV with the supercell's settings. These values leave out spin–orbit coupling, which hardly changes the ground state's gap. The 4f electrons of Sm are held in the core, so any band edge, level or trapping that they would bring is left out. Unless it is said below, a deep level stays put while those edges move, so its depth changes by that edge's shift.", "The formation energies and levels are from single points in our DFT code with r²SCAN, at the same k-point, on the structures that VASP relaxed: the perfect cell's and the defect's at charges of +3, +2, +1, 0 and −1, and also as the trapped hole distorts it. The elements' energies are our DFT code's too, as the chemical potentials are. The structures, the spins, the orbitals that decide which states count and the relaxation that follows a capture are VASP's. So are r²SCAN's own gap and band edges above, and the energy by which the perfect crystal traps a carrier, which therefore compares only roughly with the energies here. Our DFT code holds the 4f electrons of Sm in the core too, with an f projector that was set by agreement with VASP.", "At the level (0/−1) the hole is localised on a pair of O that were 2.62 Å apart. Its energy is taken from the orbital that it empties, in the distorted cell with that orbital filled, since r²SCAN would spread it out, and moves with the valence-band top from r²SCAN to HSE06.", "At a charge of −1, it has 6 O at 1.85 Å, where Sb had 6 O at 2.00 Å. At a charge of +1, with two unpaired electrons and 89% of the atoms' spin on six O, it has 6 O at 1.80 Å, where Sb had 6 O at 2.00 Å. At a charge of +2, with one unpaired electron and 77% of the atoms' spin on four O, it has 6 O at 1.70 to 1.95 Å, where Sb had 6 O at 2.00 Å, and lies 0.3 Å off the site, and two O have formed a bond of 1.49 Å. At a charge of +3, it has 6 O at 1.69 to 1.95 Å, where Sb had 6 O at 2.00 Å, and lies 0.3 Å off the site, and two O have formed a bond of 1.48 Å. At a charge of 0 the defect has the localised hole. It is shared by two O, which close from 2.62 to 2.32 Å and hold 43% of its orbital each.", "At a charge of 0 the defect can capture an electron from the conduction-band bottom, which frees 4.00 eV. The atoms then move, by 2.8 amu^½ Å in mass-weighted distance, and give 1.26 eV to phonons, so the emission peaks at 2.74 eV. Of that relaxation, 0.39 eV is the correction for the cell's size, mostly for the ions' polarisation beyond it. The motion and its forces are only those within the cell. By the forces that set off that motion, the phonons' mean energy is 61 meV, and so the Huang–Rhys factor is 21. That makes the band 0.65 eV wide at half its height in the cold, and 0.72 eV at 300 K. The two states' parabolas cross 1.5 eV up, which is the classical barrier to capture without light. Any error in HSE06's gap passes into these energies. Stiff modes rule the phonons' mean energy, so the Huang–Rhys factor is a lower bound. The electron is taken from its band's edge, though by this method it first traps itself in this crystal, by 0.70 eV, which would lower the zero-phonon line by as much. In our tests in GaN, this method's emission peaks were 0.15 to 0.9 eV too low.", "At a charge of +1, but for the move of the valence-band top to HSE06's, holes are bound hardly more deeply than in the perfect crystal, if at all, and may lie on the host. So that charge isn't counted. By this method a hole also traps itself in the perfect crystal, by 0.67 eV, so no more than the rest of its depth binds it to the defect. Whether a charge more positive than 0 is stable isn't known, since that turns on an energy that this method can't give.", "These numbers aren't settled, and are only for information. With the Fermi level at the valence-band top, the formation energy came out at 1.20 eV at a charge of +3, 1.40 eV at +2 and 2.38 eV at +1. Counted from the valence-band top, the runs put the level (+3/+2) at 0.20 eV, the level (+2/+1) at 0.99 eV and the level (+1/0) at 1.03 eV.", "O₂ is taken as no richer than at 1000 K and 1 bar, and all else is at 0 K. With the Fermi level less than 0.59 eV below the conduction-band bottom its energy is below zero, so it would form until it had pushed the Fermi level back.", "The remaining notes are on the crystal's structure and ground state.", "Learned potentials relaxed some other structures of this formula and put them higher, and DFT didn't calculate them, so one may still be lower."]}, "run_times": {"this_property": ["Our DFT code, r²SCAN single point (20 atoms, 36 k-points): 9 s on 4 vCPUs (Intel Xeon).", "Our DFT code, HSE06 single point with band energies (20 atoms, 24 k-points, bands at 3 k-points): 2.2 min on 16 vCPUs (Intel Xeon).", "Our DFT code, r²SCAN single point with band energies (20 atoms, 64 k-points, bands at 4 k-points): 31 s on 4 vCPUs (Intel Xeon).", "Our DFT code, r²SCAN DFPT Γ-point phonons, permittivity and Born charges with their ground state (20 atoms, 36 k-points, 144-point k-mesh for the field's response in a reduced basis): 7.5 min on 16 vCPUs (AMD EPYC).", "pydefect, finite-size charge corrections, 28 runs: 1 to 4 s each on 4 vCPUs, summing to 61 s.", "Our DFT code, r²SCAN single point, 7 runs (80 atoms, 1 k-point): from 8 s to 44 s (spin-polarised, charged cell) on 16 vCPUs (Intel Xeon), summing to 3.2 min.", "Our DFT code, r²SCAN single point with band energies (20 atoms, 64 k-points, bands at 14 k-points): 15 s on 16 vCPUs (Intel Xeon).", "Its runs, timed or not, include those on the perfect crystal, and any on an element, but not those behind its hull of competing phases."]}}